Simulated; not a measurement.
{"material": "amorphous Si₈₂Ca₁₈ oxynitride with 62% N", "family": "silicate glasses and oxynitrides", "design": {"base": "Si", "second": "Ca", "second_percent": 18, "third": null, "third_percent": 0, "fourth": null, "fourth_percent": 0, "nitrogen": 62}, "nominal_atomic_percent": {"Ca": 7.53, "N": 36.05, "O": 22.1, "Si": 34.32}, "method": "One cell of this glass, which learned potentials quenched from the melt and DFT then relaxed. One cell's values scatter about the glass's. Springs kept the hot anions from pairing. So fast a quench leaves more disorder than a real glass has, and the composition may really crystallise or unmix. VASP then calculated the cells in r²SCAN+rVV10 at one k-point, without spin. A cell counts as relaxed if no force is over 0.15 eV/Å. A learned potential proposes how the ions follow a strain or a field, and directions in which it slides are pinned. That can leave one cell's modulus a fifth too high. The moduli are Voigt's averages, an upper bound. Neighbours are counted within 1.32 times the cation's usual distance to its three nearest anions, and their means are over the cations. The mean bond length averages each kind of bond's median. The formation energy is from the elements' crystals and molecules, whose runs had their own cutoff and k-meshes, with no correction. The electrons' responses are plain r²SCAN's. The spectrum is of independent electrons on a finer mesh, with the empty bands raised by HSE06's shift. Tauc's line is fitted where α is 30,000 to 200,000 per cm, and no gap is given where it ends well below the cells' lowest transitions. The index is at 633 nm, from ε∞ in a finite field, with that spectrum's dispersion.", "check_against_measurements": {"summary": "Against measurements on dense films and bulk glasses of oxides and oxynitrides, this method's mean error, and its root-mean-square error in a change, were: density 1% low and 5% (45 cases); Young's modulus 18% low and 21% (29 cases); index 1% high and 3% (34 cases); dielectric constant κ 3% low and 37% (76 cases); Tauc gap 13% low and 23% (31 cases, and 1 with no value). Over amorphous materials of all sorts, they were 1% high and 2% for 50 bond lengths, and 1% high and 13% for 53 coordination numbers. No formation energy or thermal conductivity was compared.", "properties": {"density": {"bar": "met", "least_change_taken_as_resolved": "12%"}, "Young's modulus": {"bar": "missed, with an error in a change of 21% (23% among films), against a bar of 11% and 64% for predicting no change", "least_change_taken_as_resolved": "26%"}, "refractive index": {"bar": "missed, with an error in a change of 4.1% among films, against a bar of 3.5% and 19% for predicting no change", "least_change_taken_as_resolved": "7%"}, "dielectric constant κ": {"bar": "missed, with an error in a change of 37% (45% among films), against a bar of 15% and 90% for predicting no change", "least_change_taken_as_resolved": "45%"}, "Tauc gap": {"bar": "missed, with an error in a change of 23%, against a bar of 9% and 39% for predicting no change", "least_change_taken_as_resolved": "26%"}, "mean bond length": {"bar": "missed, with an error in a change of 2.7% among films, against a bar of 2% and 22% for predicting no change", "least_change_taken_as_resolved": "4%"}, "mean coordination number": {"bar": "missed, with an error in a change of 13% (15% among films), against a bar of 10% and 69% for predicting no change", "least_change_taken_as_resolved": "17%"}}}, "atoms_in_the_cell": {"Ca": 8, "N": 36, "O": 22, "Si": 34}, "density_g_per_cm3": 2.849, "youngs_modulus_gpa": 127.05, "mean_coordination": 4.31, "mean_bond_length_angstrom": 1.883, "formation_energy_ev_per_atom": -1.806, "static_dielectric_constant": 8.846, "refractive_index": 1.864, "tauc_gap_ev": 4.643, "bulk_modulus_gpa": 99.475, "shear_modulus_gpa": 49.354, "electronic_dielectric_constant": 3.381, "hse06_gap_between_levels_at_gamma_ev": 3.488, "failures": [], "structure_from_the_learned_potential": {"cubic_cell_side_angstrom": 10.746, "positions_angstrom": {"Ca": [[8.664, 9.431, 6.546], [2.954, 7.039, 8.691], [9.787, 10.478, 2.309], [6.553, 2.091, 9.12], [6.937, 2.572, 5.754], [1.204, 3.79, 9.396], [3.593, 5.243, 5.172], [0.247, 10.226, 9.206]], "N": [[6.759, 7.494, 5.476], [10.687, 8.541, 3.03], [8.74, 8.424, 8.759], [5.314, 3.282, 7.267], [7.562, 10.391, 2.736], [2.911, 0.099, 0.389], [5.192, 0.045, 2.032], [4.394, 6.912, 3.671], [9.157, 3.819, 2.672], [4.044, 2.518, 1.439], [6.228, 8.006, 2.447], [10.525, 6.252, 9.294], [1.459, 8.492, 10.296], [3.554, 8.204, 1.575], [4.037, 7.166, 6.54], [10.247, 1.72, 9.419], [2.567, 1.222, 3.13], [4.949, 9.249, 5.034], [7.69, 4.737, 5.025], [9.064, 6.404, 6.866], [10.198, 3.948, 0.311], [1.941, 5.749, 10.607], [6.55, 4.387, 1.456], [5.083, 0.376, 9.394], [10.291, 6.621, 1.09], [0.848, 2.816, 4.561], [8.162, 5.818, 10.002], [2.354, 8.546, 4.366], [9.972, 6.119, 4.066], [1.657, 3.831, 2.023], [6.424, 6.005, 7.434], [3.193, 2.515, 9.175], [4.083, 5.395, 1.485], [6.718, 9.337, 10.701], [1.752, 6.429, 2.696], [4.171, 3.755, 3.633]], "O": [[4.401, 0.466, 6.736], [5.658, 1.041, 4.522], [5.866, 8.676, 8.052], [0.031, 3.064, 7.243], [2.619, 9.271, 6.784], [2.521, 3.63, 6.682], [8.235, 2.404, 7.62], [0.072, 8.107, 5.736], [5.782, 6.735, 0.248], [6.058, 4.364, 9.608], [3.908, 5.013, 8.304], [0.447, 10.646, 4.412], [2.064, 0.995, 5.99], [10.468, 1.843, 1.493], [8.08, 2.325, 0.497], [9.394, 9.963, 0.161], [0.793, 5.318, 6.033], [9.994, 0.356, 7.21], [6.974, 2.302, 2.959], [2.401, 0.174, 8.563], [4.067, 8.677, 9.843], [6.987, 0.054, 6.392]], "Si": [[2.932, 7.611, 3.068], [3.711, 0.851, 1.742], [4.855, 3.973, 2.038], [3.496, 8.494, 5.633], [5.539, 4.744, 8.099], [8.286, 9.133, 10.172], [9.016, 6.758, 8.627], [6.645, 5.402, 10.741], [0.716, 8.999, 4.404], [2.897, 9.079, 0.25], [6.362, 0.774, 3.064], [5.713, 7.942, 4.109], [1.481, 1.231, 4.484], [0.081, 6.932, 2.685], [7.702, 3.216, 1.86], [0.019, 3.445, 1.919], [2.864, 0.098, 7.022], [0.979, 3.604, 6.033], [9.681, 5.516, 10.687], [3.687, 3.338, 7.839], [5.553, 10.674, 5.726], [4.897, 6.99, 1.7], [2.932, 2.896, 2.837], [9.687, 2.308, 0.058], [5.443, 9.505, 9.452], [5.653, 7.496, 6.909], [0.792, 6.984, 10.561], [2.377, 5.359, 1.432], [10.401, 6.488, 5.739], [7.537, 6.044, 6.095], [3.493, 0.917, 9.642], [8.893, 4.865, 3.936], [6.441, 9.556, 1.733], [9.732, 1.84, 7.798]]}}, "structure_relaxed_by_dft": {"cubic_cell_side_angstrom": 10.75, "positions_angstrom": {"Ca": [[8.669, 9.436, 6.536], [2.941, 7.045, 8.69], [9.814, 10.478, 2.302], [6.551, 2.075, 9.142], [6.95, 2.554, 5.77], [1.196, 3.807, 9.391], [3.634, 5.236, 5.202], [0.239, 10.221, 9.195]], "N": [[6.752, 7.486, 5.47], [10.686, 8.538, 3.042], [8.755, 8.439, 8.757], [5.308, 3.275, 7.274], [7.582, 10.4, 2.74], [2.917, 0.1, 0.398], [5.212, 0.052, 2.036], [4.391, 6.915, 3.658], [9.176, 3.809, 2.682], [4.069, 2.517, 1.455], [6.226, 8.016, 2.441], [10.533, 6.257, 9.299], [1.454, 8.5, 10.3], [3.548, 8.206, 1.569], [4.035, 7.185, 6.546], [10.266, 1.721, 9.424], [2.578, 1.224, 3.142], [4.941, 9.253, 5.023], [7.702, 4.721, 5.045], [9.066, 6.414, 6.865], [10.203, 3.952, 0.317], [1.945, 5.755, 10.609], [6.572, 4.405, 1.46], [5.073, 0.372, 9.394], [10.284, 6.624, 1.091], [0.838, 2.82, 4.562], [8.161, 5.823, 9.994], [2.354, 8.546, 4.364], [9.967, 6.121, 4.07], [1.67, 3.825, 2.019], [6.421, 5.996, 7.431], [3.178, 2.514, 9.182], [4.098, 5.397, 1.467], [6.719, 9.342, 10.702], [1.745, 6.429, 2.682], [4.188, 3.77, 3.635]], "O": [[4.394, 0.449, 6.738], [5.668, 1.048, 4.526], [5.876, 8.67, 8.062], [0.022, 3.076, 7.245], [2.589, 9.282, 6.775], [2.516, 3.635, 6.686], [8.235, 2.416, 7.645], [0.079, 8.113, 5.746], [5.781, 6.742, 0.235], [6.058, 4.357, 9.616], [3.906, 5.017, 8.308], [0.451, 10.651, 4.415], [2.053, 1.01, 6.004], [10.476, 1.838, 1.489], [8.082, 2.328, 0.495], [9.401, 9.976, 0.159], [0.795, 5.331, 6.039], [9.986, 0.363, 7.213], [6.986, 2.309, 2.963], [2.391, 0.173, 8.572], [4.061, 8.681, 9.838], [6.989, 0.05, 6.39]], "Si": [[2.924, 7.609, 3.062], [3.724, 0.849, 1.751], [4.869, 3.984, 2.038], [3.489, 8.507, 5.637], [5.541, 4.736, 8.105], [8.292, 9.139, 10.175], [9.024, 6.769, 8.627], [6.649, 5.408, 10.742], [0.718, 9.002, 4.411], [2.895, 9.083, 0.246], [6.378, 0.779, 3.069], [5.712, 7.945, 4.103], [1.481, 1.238, 4.489], [0.075, 6.929, 2.685], [7.717, 3.226, 1.864], [0.029, 3.443, 1.928], [2.852, 0.102, 7.027], [0.974, 3.616, 6.034], [9.68, 5.52, 10.688], [3.683, 3.332, 7.844], [5.548, 10.674, 5.722], [4.896, 6.999, 1.69], [2.946, 2.898, 2.847], [9.693, 2.314, 0.056], [5.444, 9.506, 9.454], [5.654, 7.493, 6.916], [0.792, 6.988, 10.574], [2.385, 5.355, 1.426], [10.399, 6.494, 5.737], [7.541, 6.045, 6.096], [3.485, 0.916, 9.651], [8.906, 4.848, 3.953], [6.458, 9.566, 1.734], [9.738, 1.851, 7.811]]}}, "run_times": ["melt and quench on the learned potential PET-MAD-S 1.6 (with VASP's single points, to correct its pressure), 6 runs (98 to 101 atoms): 5,911 to 6,478 s each on 4 vCPUs (AMD EPYC).", "r²SCAN+rVV10 relaxation in VASP, 6 runs (98 to 101 atoms): 222 to 504 s each on 16 vCPUs (AMD EPYC, Intel Xeon).", "r²SCAN response to a field in VASP, 4 runs (98 to 101 atoms): 509 to 1,119 s each on 16 vCPUs (AMD EPYC, Intel Xeon).", "r²SCAN+rVV10 force constants in VASP, 4 runs (98 to 101 atoms): 393 to 934 s each on 16 vCPUs (AMD EPYC, Intel Xeon).", "r²SCAN+rVV10 elastic constants in VASP, 6 runs (98 to 101 atoms): 667 to 883 s each on 16 vCPUs (AMD EPYC, Intel Xeon).", "HSE06 levels in VASP, 4 runs (98 to 101 atoms): 98 to 161 s each on 16 vCPUs (AMD EPYC, Intel Xeon).", "r²SCAN optical spectrum in VASP, 4 runs (98 to 101 atoms): 424 to 709 s each on 16 vCPUs (AMD EPYC, Intel Xeon)."]}